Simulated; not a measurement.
{"formula": "TiPt6Cu5", "space_group": "Cmmm", "property": "plasma frequency and Fermi velocity", "method": {"name": "r²SCAN", "program": "The DFT code and BoltzTraP2 26.3.1", "known_error": "In our tests on 28 metals, its plasma frequencies missed the measured ones by 13% in the median and were mostly too high, most of all in the magnets Fe and FeSn, at 1.7 and 2.6 times the measured."}, "notes": ["BoltzTraP2 interpolated the bands from 1428 irreducible k-points. The sums over the Fermi surface are at 300 K, without spin–orbit coupling. The plasma frequency is Drude's, unscreened. All electrons are taken to have one mean free path λ, which isn't calculated. Correlations that make electrons heavier are left out."], "values": {"plasma_frequency_eV": 5.22, "rms_fermi_velocity_1e5_m_per_s": 6.21, "resistivity_times_mean_free_path_1e-16_ohm_m2": 11.7, "lowest_plasma_frequency_eV": 4.94, "highest_plasma_frequency_eV": 5.6, "resistivity_times_mean_free_path_along_best_axis_1e-16_ohm_m2": 9.96, "resistivity_times_mean_free_path_along_worst_axis_1e-16_ohm_m2": 13.6}, "structure": {"cell": {"a": 3.904, "b": 11.707, "c": 7.206}, "sites": [["Ti", "2a", 0, 0, 0], ["Pt", "4l", 0, 0.5, 0.2439], ["Pt", "8n", 0, 0.1668, 0.2521], ["Cu", "2d", 0, 0, 0.5], ["Cu", "4i", 0, 0.3291, 0], ["Cu", "4j", 0, 0.3374, 0.5]], "relaxed_in": "r²SCAN", "starting_structure": "a calculated one from the Alexandria database"}, "ground_state": {"method": "r²SCAN", "program": "dft", "energy_above_hull_meV_per_atom": 0, "magnetic_order": "none"}, "notes_on_the_results": {"notes": ["The plasma frequency is 5.60 eV along a, 5.10 along b and 4.94 along c, with a root mean square of 5.22. On their own k-mesh, these sums have 0.37 states per eV and atom at the Fermi level.", "The resistivity times λ is 9.96 × 10⁻¹⁶ Ω m² along a, 12.2 along b and 13.6 along c, with a harmonic mean of 11.7."]}, "run_times": {"this_property": ["r²SCAN single point with band energies, 8 runs (12 atoms, 300 k-points): from 10 s (bands at 228 k-points) to 32 s (bands at 714 k-points) on 16 vCPUs (AMD EPYC), summing to 2.8 min.", "BoltzTraP2, band interpolation and Boltzmann transport, 4 runs (12 atoms, 9 bands): from 8 s (88 irreducible k-points) to 26 s (1,428 irreducible k-points) on 4 vCPUs (AMD EPYC), summing to 54 s.", "Together these used 48 vCPU-minutes."]}}